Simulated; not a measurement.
{"property": "how strain changes a hop's barrier", "host": "rhombohedral LaAlO3", "formula": "LaAlO3", "defect": "an interstitial H", "symbol": "H_i", "method": "Plane-wave PAW DFT, in a supercell of 160 sites with one k-point away from Γ, Gaussian smearing of 0.01 eV and no symmetry, at 0 K and without vibrations, dispersion or spin–orbit coupling. The starts are the lowest form and the highest saddle of the lowest path for long-range travel that a search with elastic bands had found in r²SCAN, without strain and with an older build. r²SCAN relaxed the atoms to 0.005 eV/Å without strain, and to 0.01 at each strain of the series. The saddle, to twice those forces, came from a minimum-mode search that tested its curvature and order once but not its ends, and was mostly followed by relaxations across that mode and our own Newton steps along it. HSE06 and PBEsol each moved the atoms again, without strain. Each method has its own lattice and elastic constants, and its cutoff's middle is 570 eV in r²SCAN, 510 eV in HSE06 and 510 eV in PBEsol. Each relaxed cell was searched for lower electronic states. A strained one starts from the unstrained structure and magnetic order, so another form may come lower under strain. Dipoles come from the stress less the perfect supercell's, averaged over the defect's own symmetry. Charged formation energies have Kumagai and Oba's correction, with r²SCAN's static permittivity and its slope in the strain. Their dipoles take the band edge's own slope, in place of the program's estimated offset. A barrier is a plain difference of energies.", "known_error": "This kind missed its check against measurements. The main methods missed five measured migration volumes, all small, by 93% of their mean size on average. Only one was in a host with a gap, germanium, where r²SCAN has the right sign but over twice the size. No saddle's anisotropy was checked. A migration volume can depend on the supercell's size, mostly in oxides and Ge. In r²SCAN a larger supercell changed 13 of 77 migration volumes by over 10% and 0.5 Å³, with a median of 19% among those. Ten of them were among the 32 in oxides, and two among the five in Ge.", "definitions": "Strain and stress are positive in tension. The conventional cell's a lies along x and its b in the plane of x and y, and tensors are listed as xx, yy, zz, yz, xz and xy. The elastic dipole is minus the formation energy's slope in the strain, with the atoms' chemical potentials fixed. The relaxation volume is that energy's slope in the pressure, where 1 Å³ is 6.24 meV/GPa. It's the crystal's change of volume at a fixed number of sites. An atom's listed neighbours are only its nearest, and may leave out bonds that are over about a tenth longer. A charged defect's values depend on where its electrons go, and have the Fermi level tied to the valence band's top unless they name the conduction band. Where a strain splits either edge, dipoles and slopes take its mean. The barrier is the saddle's energy over the lowest form's, which needn't lie beside it, and leaves out the defect's formation. The migration dipole is the saddle's less the mean over the lowest form's orientations, and a positive migration volume means that pressure raises the barrier. Under biaxial strain the crystal is a film on the named plane with a free face, and under uniaxial stress a bar along the named direction with free sides, both by linear elasticity. Slopes are for the printed orientation under each equivalent plane or direction. The series takes at each sign the one that lowers the energy most, as if the defect could turn, and does so for the form and the saddle separately, so it gives the easiest copy of this hop, which needn't be enough for long-range travel. The barrier's slopes hold only while a strain splits the lowest form's orientations by less than kT.", "notes": ["This host's stress is far from linear in a strain of 1%, so its elastic constants, and the volumes and slopes that rest on them, are rough.", "Another path's top lay within 0.15 eV of this saddle, and could come lower under strain.", "This charge needn't be the stable one at a given Fermi level.", "Without strain, one such path runs only within one plane, or any equivalent one, and the search found none as low that spreads further.", "At a uniaxial strain of +1% in r²SCAN, the lowest form may have changed its form, as its energy is 18 meV higher than the stresses account for.", "The series has no value for the lowest form at a biaxial strain of -2%, since the whole supercell distorted, so the strained host may not be stable around it.", "At a uniaxial strain of +1% in r²SCAN, the saddle may have changed its form, as an atom moved 0.18 Å and its energy is 17 meV higher than the stresses account for.", "The series has no value for the saddle at a biaxial strain of -2% and a biaxial strain of -1%, since its run didn't finish."], "host_crystal": {"space_group": "R-3c", "a_b_c_Å": {"r²SCAN": [5.369, 5.369, 13.111], "HSE06": [5.359, 5.359, 13.07], "PBEsol": [5.354, 5.354, 13.05]}, "volume_per_atom_Å3": {"r²SCAN": 10.91, "HSE06": 10.83, "PBEsol": 10.8}, "bulk_modulus_GPa": {"r²SCAN": 200, "HSE06": 200, "PBEsol": 195}, "elastic_constants_in_r²SCAN_GPa": {"C11": 335, "C12": 164, "C13": 95, "C14": 47, "C24": -47, "C33": 427, "C44": 114, "C56": 47, "C66": 86}, "band_gap_eV": {"r²SCAN": 4.39, "HSE06": 5.46, "PBEsol": 3.94}, "gap_under_pressure_meV_per_GPa": {"r²SCAN": -5.9, "HSE06": -9.1, "PBEsol": -7.3}}, "lowest_form": {"charge": -1, "net_spin_μB": 0, "structure_in_r²SCAN": {"point_group_within_0.1_Å": "-1", "in_words": "One H lies between the sites, with 2 La at 1.94 Å and 4 O at 2.10 Å. The host's other largest moves are O by 0.31 Å and O by 0.31 Å.", "nearest_atoms_Å": ["H 0.00 0.00 0.00", "La 1.38 -0.77 1.11", "La -1.38 0.77 -1.11", "O -0.09 -1.66 -1.28", "O 1.58 0.80 -1.13", "O 0.09 1.66 1.28", "O -1.58 -0.80 1.13"]}, "Bader_charges_and_volumes_in_r²SCAN": "H -0.44 e and 3.9 Å³; the perfect host's Al +2.60 e and 3.0 Å³; the perfect host's La +2.14 e and 16.6 Å³; the perfect host's O -1.58 e and 11.6 Å³", "elastic_dipole_eV": {"r²SCAN": [2.9, 7.6, 12.4, 2.3, -3.1, 6.6], "HSE06": [2.3, 7.8, 13.7, 2.8, -2.7, 7.6], "PBEsol": [1.1, 7.3, 13.0, 3.0, -2.6, 7.5]}, "relaxation_volume_Å3": {"r²SCAN": 6.0, "HSE06": 6.3, "PBEsol": 5.7}, "relaxation_volume_with_the_Fermi_level_at_the_conduction_band_Å3": {"r²SCAN": 6.9, "HSE06": 7.7, "PBEsol": 6.9}}, "saddle": {"charge": -1, "net_spin_μB": 0, "structure_in_r²SCAN": {"point_group_within_0.1_Å": "1", "in_words": "One H has 1 Al at 1.67 Å, 1 O at 1.84 Å and 1 La at 2.02 Å, and lies 1.02 Å from a site of O, which in the perfect crystal has 6 neighbours at a mean 2.42 Å. One O has 1 Al at 1.79 Å, 1 H at 1.84 Å, 1 La at 2.15 Å and 1 La at 2.34 Å, and lies 0.84 Å from a site of O, which in the perfect crystal has 6 neighbours at a mean 2.42 Å. The host's other largest moves are O by 0.44 Å.", "nearest_atoms_Å": ["O 0.64 0.54 0.39", "H -0.64 -0.54 -0.39", "Al -1.23 -0.99 1.11", "Al 1.67 0.72 -1.07", "La -1.20 -0.99 -2.28", "La 1.63 0.64 2.29", "La -1.07 2.10 0.03", "O 1.98 2.44 -0.21"]}, "Bader_charges_and_volumes_in_r²SCAN": "H -0.64 e and 5.5 Å³; O -1.44 e and 10.5 Å³", "elastic_dipole_eV": {"r²SCAN": [20.9, 15.2, 8.9, 0.6, 2.5, 7.8], "HSE06": [21.1, 16.1, 9.3, 0.5, 2.0, 8.4], "PBEsol": [17.9, 13.8, 9.1, 1.0, 2.8, 6.7]}, "relaxation_volume_Å3": {"r²SCAN": 12.1, "HSE06": 12.5, "PBEsol": 11.2}, "relaxation_volume_with_the_Fermi_level_at_the_conduction_band_Å3": {"r²SCAN": 13.0, "HSE06": 13.9, "PBEsol": 12.4}}, "hop": {"largest_moves_between_its_ends": "H by (1.4, -2.3, 0.0) Å", "barrier_eV": {"r²SCAN": 1.1, "HSE06": 1.01, "PBEsol": 1.02}, "migration_dipole_eV": {"r²SCAN": [15.7, 9.9, -3.5, 0.6, 2.5, 7.8], "HSE06": [16.0, 11.0, -4.5, 0.5, 2.0, 8.4], "PBEsol": [13.7, 9.6, -3.9, 1.0, 2.8, 6.7]}, "migration_volume_Å3": {"r²SCAN": 6.1, "HSE06": 6.2, "PBEsol": 5.5}, "slopes_of_the_barrier": {"meV_per_%_of_biaxial_strain": {"(0 0 1)": {"r²SCAN": -272, "HSE06": -290, "PBEsol": -252}}, "meV_per_%_of_strain_under_uniaxial_stress": {"[1 0 0]": {"r²SCAN": -102, "HSE06": -99, "PBEsol": -59}, "[1 1 0]": {"r²SCAN": -131, "HSE06": -148, "PBEsol": -96}, "[0 1 0]": {"r²SCAN": 50, "HSE06": 56, "PBEsol": 58}}}, "classical_rates_with_an_assumed_prefactor_of_1e13_per_s": {"at_400_°C": {"log10_of_hops_per_s": {"r²SCAN": 4.7, "HSE06": 5.4, "PBEsol": 5.3}, "factor_at_1_GPa_of_pressure": {"r²SCAN": 0.52, "HSE06": 0.51, "PBEsol": 0.55}, "range_of_the_methods_in_decades": 0.7}}}, "agreement_of_the_methods": "Each of the defect's volumes and slopes has 3 methods. Of the 9 that aren't close to zero, they agree on every sign, and their range is a median 11% of the largest size.", "series_in_r²SCAN": {"hydrostatic_pressure": {"volume_change_%": [-1.5, 0.0, 1.5], "pressure_GPa": [3.11, 0.0, -2.89], "lowest_form": {"mean_distance_from_H_to_its_2_nearest_La_Å": [1.924, 1.935, 1.946]}, "saddle": {"mean_distance_from_H_to_its_1_nearest_Al_Å": [1.68, 1.669, 1.665]}, "barrier_eV": [1.213, 1.102, 0.986]}, "biaxial_strain_on_(0 0 1)": {"strain_%": [-2.0, -1.0, 0.0, 1.0, 2.0], "stress_GPa": [-9.87, -4.75, 0.0, 4.41, 8.51], "volume_change_per_unit_strain": 1.56, "lowest_form": {"mean_distance_from_H_to_its_2_nearest_La_Å": [null, 1.922, 1.935, 1.946, 1.956]}, "saddle": {"mean_distance_from_H_to_its_1_nearest_Al_Å": [null, null, 1.669, 1.643, 1.627]}, "barrier_eV": [null, null, 1.102, 0.829, 0.553]}, "uniaxial_stress_along_[1 0 0]_unless_another_is_named": {"strain_%": [-1.0, 0.0, 1.0], "stress_GPa": [-2.92, 0.0, 3.09], "volume_change_per_unit_strain": 0.35, "lowest_form": {"direction": ["[0 1 0]", null, "[1 1 0]"], "mean_distance_from_H_to_its_2_nearest_La_Å": [1.931, 1.935, 1.929]}, "saddle": {"direction": ["[0 1 0]", null, "[1 1 0]"], "mean_distance_from_H_to_its_1_nearest_Al_Å": [1.677, 1.669, 1.66]}, "barrier_eV": [1.116, 1.102, 1.081]}}, "run_times": ["r²SCAN relaxation and search for lower states of the perfect supercell, in the DFT code (160 atoms): 339 s on 8 vCPUs (AMD EPYC).", "r²SCAN relaxation and search for lower states, in the DFT code (161 atoms): 280 s on 8 vCPUs (AMD EPYC).", "r²SCAN relaxations and searches for lower states under strain of the perfect supercell, in the DFT code, 4 runs (160 atoms): 477 to 950 s each on 8 vCPUs (AMD EPYC).", "r²SCAN relaxations and searches for lower states under strain, in the DFT code (161 atoms): 3,325 s on 8 vCPUs (Intel Xeon).", "r²SCAN saddle search and search for lower states, in the DFT code (161 atoms): 709 s on 8 vCPUs (AMD EPYC).", "r²SCAN saddle searches and searches for lower states under strain, in the DFT code (161 atoms): 2,507 s on 8 vCPUs (AMD EPYC 9755).", "HSE06 relaxation and search for lower states of the perfect supercell, in the DFT code (160 atoms): 37 s on one H200.", "HSE06 relaxation and search for lower states, in the DFT code (161 atoms): 40 s on one H100.", "HSE06 saddle search and search for lower states, in the DFT code (161 atoms): 44 s on one H100.", "PBEsol relaxation and search for lower states of the perfect supercell, in the DFT code (160 atoms): 165 s on 8 vCPUs (AMD EPYC).", "PBEsol relaxation and search for lower states, in the DFT code (161 atoms): 166 s on 8 vCPUs (AMD EPYC 9755).", "PBEsol saddle search and search for lower states, in the DFT code (161 atoms): 703 s on 8 vCPUs (Intel Xeon)."]}